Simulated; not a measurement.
{"formula": "Li2WO4", "space_group": "R-3", "property": "relaxed structure and ground state", "method": {"name": "r²SCANh", "program": "dft", "in_general": "The crystal is relaxed with density functional theory in a plane-wave PAW code, using r²SCANh, a hybrid of r²SCAN with a tenth of exact exchange, with spin. DFT starts from a learned potential's guess (PET-MAD or PET-OMat) where that lies near the starting structure, and from the starting structure too where the guess goes far. A few collinear magnetic orders are tried wherever a moment survives, and the relaxation keeps the starting symmetry unless such an order lowers it. All this is at 0 K, for perfectly ordered crystals, without zero-point energy, spin–orbit coupling, a Hubbard U or long-range dispersion forces. Here r²SCAN relaxes each crystal first and searches its magnetic orders. r²SCANh then relaxes it again on a coarser k-mesh, and its energy is corrected to the usual mesh by the change that r²SCAN shows between the two. That leaves an error of about 2 meV per atom in an insulator, and up to 20 in a metal. Where both functionals give a crystal no moments and a gap of over 0.15 eV, and r²SCAN shows that the coarser mesh displaces its structure, that is corrected in the same way."}, "structure": {"cell": {"a": 14.306, "c": 9.533}, "sites": [["Li", "18f", 0.019, 0.2111, 0.4134], ["Li", "18f", 0.024, 0.2149, 0.085], ["W", "18f", 0.0202, 0.2157, 0.7493], ["O", "18f", 0.0008, 0.3285, 0.7476], ["O", "18f", 0.0912, 0.2167, 0.9032], ["O", "18f", 0.0882, 0.2142, 0.5944], ["O", "18f", 0.0981, 0.2073, 0.2494]], "relaxed_in": "r²SCANh", "starting_structure": "a measured one from the Crystallography Open Database", "before_relaxation": {"space_group": "R-3", "cell": {"a": 14.361, "c": 9.602}, "sites": [["Li", "18f", 0.014, 0.205, 0.409], ["Li", "18f", 0.027, 0.214, 0.089], ["W", "18f", 0.0204, 0.2157, 0.7493], ["O", "18f", 0.001, 0.3285, 0.7498], ["O", "18f", 0.0909, 0.2147, 0.9007], ["O", "18f", 0.097, 0.2205, 0.5972], ["O", "18f", 0.0995, 0.2112, 0.25]]}}, "values": {"volume_Å3_per_atom": 13.41, "density_g_per_cm3": 4.63, "formation_energy_eV_per_atom": -2.405, "band_gap_eV": 6.59, "least_direct_gap_eV": 6.64, "magnetic_order": "none"}, "measured": ["Measured at an unlisted temperature: a = 14.361 Å and c = 9.602 Å (Zachariasen and Plettinger, Acta Crystallographica 14, 229, 1961; COD 2310515). The relaxed volume is 1.5% smaller. In the measured cell, the relaxed fractional coordinates put every atom within 0.12 Å of its measured place."], "notes_on_the_results": {"notes": ["Relaxed Li₂WO₄: space group R-3, 42 atoms in the primitive cell, 13.41 Å³ per atom, 4.63 g/cm³", "Neighbours: Li1 and Li2 have 4 O at 1.92 to 1.98 Å [LiO₄ tetrahedron, angles 100 to 116°]. W has 4 O (3 at 1.77 and 1 at 1.78 Å) [WO₄ tetrahedron]. O1, O2, O3 and O4 have 1 W at 1.77 to 1.78 Å and 2 Li at 1.92 to 1.98 Å. The shortest Li–Li distance is 3.13 Å and Li–W 3.20 Å.", "Formation energy: −2.405 eV per atom, from bcc Li (space group Im-3m), bcc W (space group Im-3m) and O₂ molecules.", "Magnetism: no moments.", "r²SCAN had relaxed the crystal to 13.49 Å³ per atom.", "Band gap (r²SCANh): 6.59 eV, indirect, from Γ to a point near the zone-boundary point k = (1, 0, 0). The least direct gap is 6.64 eV, at a point near k = (0.02, 0.87, 0.01). On this structure r²SCAN's gap is 5.71 eV, and its least direct gap is 5.76 eV. Here k is in the reciprocal axes of the conventional cell."]}, "run_times": {"this_calculation": ["The learned potential PET-MAD, first guess at the structure, which DFT may not use (42 atoms): 15 s on 4 vCPUs (AMD EPYC).", "r²SCAN single point, 3 runs (42 atoms): from 7 s (3×3×3 k-mesh, spin-polarised) to 11 s (80 k-points) on 16 vCPUs (AMD EPYC), summing to 25 s.", "r²SCAN single point (42 atoms, 2×2×2 k-mesh): 7 s on 4 vCPUs (AMD EPYC).", "r²SCAN relaxation (42 atoms, 3×3×3 k-mesh, 5 steps): 12 s on 16 vCPUs (AMD EPYC).", "r²SCANh relaxation (42 atoms, 2×2×2 k-mesh, 5 steps): 29 s on 16 vCPUs (AMD EPYC).", "r²SCAN single point with band energies, 3 runs (42 atoms, 3×3×3 k-mesh): from 7 s (bands at 23 k-points) to 24 s (bands at 48 k-points) on 16 vCPUs, summing to 47 s.", "r²SCANh single point with band energies (42 atoms, 3×3×3 k-mesh, bands at 2 k-points): 46 s on 16 vCPUs (AMD EPYC).", "Together these used 44 vCPU-minutes."]}}